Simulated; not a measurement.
{"formula": "YN", "space_group": "Fm-3m", "property": "an insulator's quasiparticle gap, as photoemission measures it", "method": {"name": "G₀W₀, starting from the crystal as relaxed in r²SCAN", "program": "dft", "settings": {"start": "PBE"}, "as_run": ["G₀W₀ from PBE, by the DFT code, on the structure that r²SCAN relaxed in the DFT code, with the screening's full dependence on frequency and without spin–orbit coupling or phonons."], "by_quantity": ["band gap, least direct gap: G₀W₀ from PBE"], "in_general": "One step of many-body perturbation theory corrects a starting functional's band edges for screened exchange and correlation. Excitons, phonons and spin–orbit coupling, which usually lower absorption edges, are left out. Started from r²SCAN it averaged 0.1 eV above 24 simple solids' measured gaps, and started from HSE06 0.3, scattering by 0.2. From r²SCAN, shallow filled d levels left gaps too narrow, by 1.4 eV in CuCl and 0.5 in ZnO, probably partly because our basis is incomplete. The DFT code calculates the quasiparticle levels. Our own scripts extrapolate them in plane waves and k-points, interpolate the corrections onto the crystal's denser bands, and for heavy atoms may estimate spin–orbit coupling from its effect in r²SCAN.", "caveats": ["One step of GW depends on its start. From PBE it usually leaves gaps too narrow, most with shallow filled d levels, or where it more than doubles PBE's gap."]}, "notes": ["G₀W₀ from PBE, by the DFT code, on the structure that r²SCAN relaxed in the DFT code, with the screening's full dependence on frequency and without spin–orbit coupling or phonons."], "caution": "Some of these results are doubtful; see the notes after them.", "structure": {"cell": {"a": 4.896}, "sites": [["Y", "4a", 0, 0, 0], ["N", "4b", 0.5, 0.5, 0.5]], "relaxed_in": "r²SCAN", "starting_structure": "a measured one from the Crystallography Open Database"}, "values": {"band_gap_by_G₀W₀_from_PBE_in_eV": 0.96, "least_direct_gap_by_G₀W₀_from_PBE_in_eV": 1.39, "excess_of_the_least_direct_gap_over_the_band_gap_by_G₀W₀_from_PBE_in_eV": 0.43}, "notes_on_the_results": {"notes": ["Band gap by G₀W₀: 0.96 eV, indirect, from Γ to X. The least direct gap is 1.39 eV, at X.", "In PBE, G₀W₀'s two edge states lie 0.20 eV apart. With bare exact exchange in place of PBE's exchange and correlation they would lie 7.1 eV apart, so screening takes back 6.2 eV. The quasiparticles' weights Z are 0.72 at the top and 0.77 at the bottom.", "Convergence: 1000 k-points, with the screening and the empty bands cut off at 100 eV, give an unconverged 0.52 eV. Extrapolating the mesh, from 512 and 1000 points, changes that by +0.03 eV. Extrapolating the basis, by runs with harder PAW files and cutoffs of up to 600 eV on a coarser mesh, changes it by +0.41 eV. The numerical error is about ±0.06 eV, mostly from the basis.", "So narrow a gap in PBE screens too strongly, and one step of GW from it is unreliable. Spin–orbit coupling changes r²SCAN's gap by under 0.02 eV."], "on_the_method": {"caveats": ["So narrow a gap in PBE screens too strongly, and one step of GW from it is unreliable.", "The numerical error is about ±0.06 eV, mostly from the basis."], "uncertainty_of_the_calculation": {"band gap": "0.06 eV"}}}, "run_times": {"this_calculation": ["G₀W₀@PBE quasiparticle energies with their ground state, 8 runs (2 atoms): from 2 s (16 k-points, 75 bands, 100 eV screening cutoff) to 5.5 min (4×4×4 k-mesh, 987 bands, 600 eV screening cutoff) on 4 vCPUs (AMD EPYC), summing to 11 min.", "r²SCAN single point with band energies (2 atoms, 9×9×9 k-mesh, bands at 44 k-points): 3 s on 4 vCPUs (AMD EPYC).", "r²SCAN+SOC single point with band energies (2 atoms, 8×8×8 k-mesh, with a search for the band edges over many further k-points): 4 s on 4 vCPUs (AMD EPYC).", "Together these used 45 vCPU-minutes."]}}